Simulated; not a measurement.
{"formula": "Na4MgTeO6", "space_group": "C2", "property": "point defect", "of": {"defect": "F on O's site", "site": ["O", "4c", 0.2361, 0.351, 0.709]}, "method": {"name": "r²SCAN supercell at one k-point, searched from several starting structures in PBEsol, relaxed in VASP, given its energies by single points in our DFT code, corrected for its size, and set against HSE06's band edges", "program": "VASP 6.6.1 for the supercells' structures, with our DFT code for their energies, our DFT code for the band edges and the permittivity, and pydefect 0.10.1 for the correction", "known_error": "Twenty donors' levels were 0.15 eV from measured ones on average, but the seven deeper than 0.1 eV were 0.4 off and the worst 1.4; formation energies were 0.5 eV off for Schottky and Frenkel pairs, nearly all in halides, and a like calculation of neutral oxygen vacancies was 0.8 eV off. All those tests but the oxygen vacancies' had VASP's energies for the supercells, and not our DFT code's. The cells weren't relaxed again in our DFT code, which would usually change the energies only slightly. A capture's relaxation and emission peak are more sensitive to that."}, "notes": ["The remaining notes are on the crystal's structure and ground state.", "The gap in r²SCAN is typically 20 to 30% too narrow, by our tests."], "caution": "Some of these results are doubtful; see the notes after them.", "structure": {"cell": {"a": 5.449, "b": 9.397, "c": 5.67, "beta": 109.25}, "sites": [["Na", "2a", 0, 0, 0], ["Na", "2a", 0, 0.3177, 0], ["Na", "2a", 0, 0.6637, 0], ["Na", "2b", 0, 0.1597, 0.5], ["Mg", "2b", 0, 0.8273, 0.5], ["Te", "2b", 0, 0.4927, 0.5], ["O", "4c", 0.2001, 0.6477, 0.7077], ["O", "4c", 0.225, 0.4811, 0.296], ["O", "4c", 0.2361, 0.351, 0.709]], "relaxed_in": "r²SCAN", "starting_structure": "a guess, made by putting other elements into another crystal's structure, and relaxing or resizing it with learned potentials"}, "values": {"host_band_gap_eV": 4.6, "stable_charges": [1, 0, -1], "transition_levels": [{"charges": "+1/0", "above_valence_band_eV": 3.35, "below_conduction_band_eV": 1.25}, {"charges": "0/-1", "above_valence_band_eV": 3.73, "below_conduction_band_eV": 0.87}], "formation_energy_with_fermi_level_at_valence_band_top_eV": {"+1": -1.73, "0": 1.62, "-1": 5.35}, "formation_energy_with_fermi_level_in_mid_gap_eV": 0.57, "growth_for_these_energies": {"favours_the_defect": "most", "chemical_potentials_from_elements_at_0_K_eV": {"F": -3.85, "O": -1.7}, "in_equilibrium_with": ["solid MgO from the Materials Project", "solid NaF from the Materials Project", "solid Na₂TeO₃ from the Materials Project"]}, "unpaired_electrons": {"+1": 0, "0": 1, "-1": 0}, "capture_of_a_carrier": {"charge_before": 0, "captures": "hole", "zero_phonon_line_eV": 3.35, "relaxation_energy_eV": 1.58, "mean_phonon_energy_meV": 57, "huang_rhys_factor": 27.6, "classical_barrier_to_nonradiative_capture_eV": 0.49, "emission_peak_if_radiative_eV": 1.76, "emission_width_at_300_K_eV": 0.79}}, "ground_state": {"method": "r²SCAN", "program": "our DFT code", "energy_above_hull_meV_per_atom": 0, "magnetic_order": "none"}, "notes_on_the_results": {"notes": ["Charges from +1 to −1 were calculated, in a supercell of 96 atoms whose images lie 10.9 Å apart. There, at one mean-value k-point, away from Γ, VASP relaxed 13 defect structures with PBEsol, and then, with r²SCAN, the best at each charge that the defect held. A relaxation stops, often at its first step in the second functional, once it is predicted to gain under 4 meV more in the first or 8 meV in the second, and that gain is counted. One that runs out of steps may have up to 50 meV left. The size correction (after Kumagai and Oba) uses a static permittivity of 6.8 to 10.8 by axis. Of three sites it is on the one that is lowest at a charge of +1, by 0.00 and 0.06 eV in PBEsol. Its other charges were started only there, and on another site its levels may differ.", "Aligned by the mean electrostatic potential, HSE06's valence-band top lies 0.86 eV below r²SCAN's, and its conduction-band bottom 0.27 eV above r²SCAN's, whose gap is 3.48 eV with the supercell's settings. These values leave out spin–orbit coupling, which hardly changes the ground state's gap. Unless it is said below, a deep level stays put while those edges move, so its depth changes by that edge's shift.", "The formation energies and levels are from single points in our DFT code with r²SCAN, at the same k-point, on the structures that VASP relaxed: the perfect cell's and the defect's at charges of +1, 0 and −1. The elements' energies are our DFT code's too, as the chemical potentials are. The structures, the spins, the orbitals that decide which states count and the relaxation that follows a capture are VASP's. So are r²SCAN's own gap and band edges above, and the energy by which the perfect crystal traps a carrier, which therefore compares only roughly with the energies here.", "At a charge of +1, it has 4 Na at 2.27 to 2.46 Å, 1 Te at 2.27 Å, 1 Mg at 2.31 Å and 1 O at 2.65 Å, where O had 1 Te at 1.96 Å, 1 Mg at 2.16 Å, 4 Na at 2.28 to 2.51 Å and 1 O at 2.63 Å. At a charge of 0, with one unpaired electron and 92% of the atoms' spin on one Te and four O, it has 1 Mg at 2.16 Å, 4 Na at 2.17 to 2.45 Å and 1 Te at 2.62 Å, where O had 1 Te at 1.96 Å, 1 Mg at 2.16 Å and 4 Na at 2.28 to 2.51 Å, and lies 0.5 Å off the site. At a charge of −1, it has 4 Na at 2.10 to 2.53 Å and 1 Mg at 2.10 Å, where O had 1 Te at 1.96 Å, 1 Mg at 2.16 Å and 4 Na at 2.28 to 2.51 Å (of which 1 Te is now 2.69 Å away), and lies 0.7 Å off the site.", "At a charge of 0 the defect can capture a hole from the valence-band top, which frees 3.35 eV. The atoms then move, by 2.4 amu^½ Å in mass-weighted distance, and give 1.58 eV to phonons, so the emission peaks at 1.76 eV. Of that relaxation, 0.39 eV is the correction for the cell's size, mostly for the ions' polarisation beyond it. The motion and its forces are only those within the cell. By the forces that set off that motion, the phonons' mean energy is 57 meV, and so the Huang–Rhys factor is 28. That makes the band 0.71 eV wide at half its height in the cold, and 0.79 eV at 300 K. The two states' parabolas cross 0.49 eV up, which is the classical barrier to capture without light. Any error in HSE06's gap passes into these energies. Stiff modes rule the phonons' mean energy, so the Huang–Rhys factor is a lower bound. The hole is taken from its band's edge, though by this method it first traps itself in this crystal, by 1.04 eV, which would lower the zero-phonon line by as much. In our tests in GaN, this method's emission peaks were 0.15 to 0.9 eV too low.", "F₂ and O₂ are taken as no richer than at 1000 K and 1 bar, and all else is at 0 K. With the Fermi level less than 1.73 eV above the valence-band top its energy is below zero, so it would form until it had pushed the Fermi level back.", "Only the nearest neighbours are listed, so longer bonds may be left out. HSE06 often makes so wide a gap too narrow, by a few tenths of an eV or, in the widest, by over 2 eV, so levels may lie further from one edge or both than is given, and one just inside the true gap may be missed. The edges' error also passes into the formation energies of charged states, and of those with a shallow or localised carrier.", "Another form of this crystal is 1 meV per atom lower, so this one may be unstable to a distortion that this supercell can't hold."]}, "run_times": {"this_property": ["Our DFT code, r²SCAN single point (12 atoms, 84 k-points): 12 s on 4 vCPUs (Intel Xeon).", "Our DFT code, HSE06 single point with band energies (12 atoms, 36 k-points, bands at 1 k-point): 48 s on 16 vCPUs (Intel Xeon).", "Our DFT code, r²SCAN single point with band energies (12 atoms, 135 k-points, bands at 4 k-points): 17 s on 4 vCPUs (Intel Xeon).", "Our DFT code, r²SCAN DFPT Γ-point phonons, permittivity and Born charges with their ground state (12 atoms, 84 k-points, further k-points of its own for the field's response): 41 s on 16 vCPUs (Intel Xeon).", "pydefect, finite-size charge corrections, 14 runs: 2 to 3 s each on 4 vCPUs (AMD EPYC), summing to 36 s.", "Our DFT code, r²SCAN single point, 4 runs (96 atoms, 1 k-point): from 27 s (charged cell) to 96 s (spin-polarised) on 4 vCPUs (Intel Xeon), summing to 3.1 min.", "Its runs, timed or not, include those on the perfect crystal, and any on an element, but not those behind its hull of competing phases."]}}